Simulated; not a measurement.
{"formula": "RuO2", "space_group": "Pa-3", "property": "plasma frequency and Fermi velocity", "method": {"name": "r²SCAN", "program": "The DFT code and BoltzTraP2 26.3.1", "known_error": "In our tests on 28 metals, its plasma frequencies missed the measured ones by 13% in the median and were mostly too high, most of all in the magnets Fe and FeSn, at 1.7 and 2.6 times the measured."}, "notes": ["BoltzTraP2 interpolated the bands from 1356 irreducible k-points. The sums over the Fermi surface are at 300 K, without spin–orbit coupling, averaged over magnetic domains. The plasma frequency is Drude's, unscreened. All electrons are taken to have one mean free path λ, which isn't calculated. Correlations that make electrons heavier are left out.", "These are the figures of the magnetic order that is given, and can change much with that order.", "The remaining notes are on the crystal's structure and ground state.", "A real form can lie above another if it is made at high pressure or temperature. DFT can also misrank two forms, as r²SCAN puts rutile above anatase, and hcp Co above bcc.", "Without a U, r²SCAN can turn an insulating oxide or halide with moments into a metal.", "r²SCAN can give a metal moments that are too large, or that the real one lacks, and can choose the wrong order."], "caution": "The crystal's structure or ground state is in some doubt; see the notes after the results.", "values": {"plasma_frequency_eV": 2.6, "rms_fermi_velocity_1e5_m_per_s": 2.41, "resistivity_times_mean_free_path_1e-16_ohm_m2": 19.0}, "measured": ["Measured on RuO2 (P42/mnm): plasma energy 5.22 eV (Drude term of Drude-Lorentz fit, bulk)."], "structure": {"cell": {"a": 4.848}, "sites": [["Ru", "4a", 0, 0, 0], ["O", "8c", 0.3503, 0.3503, 0.3503]], "relaxed_in": "r²SCAN", "starting_structure": "a calculated one from the Materials Project"}, "ground_state": {"method": "r²SCAN", "program": "dft", "energy_above_hull_meV_per_atom": 74, "magnetic_order": "antiferromagnetic"}, "notes_on_the_results": {"notes": ["The remaining notes are on the crystal's structure and ground state.", "The crystal lies 74 meV per atom above another structure of this formula, a measured one (COD 9007541) in space group P4_2/mnm.", "The ground state leaves out spin–orbit coupling, which is strong on Ru, and can change or remove the moments, and with them the order and any gap."]}, "run_times": {"this_property": ["r²SCAN single point with band energies, 6 runs (12 atoms, 700 k-points, spin-polarised): from 24 s (bands at 198 k-points) to 85 s (bands at 678 k-points) on 16 vCPUs, summing to 5.7 min.", "BoltzTraP2, band interpolation and Boltzmann transport, 3 runs (12 atoms, 12 bands): from 5 s (198 irreducible k-points) to 12 s (1,356 irreducible k-points) on 4 vCPUs (Intel Xeon), summing to 23 s.", "Together these used 93 vCPU-minutes."]}}